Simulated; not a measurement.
{"formula": "ScTa5C4", "space_group": "C2/m", "property": "plasma frequency and Fermi velocity", "method": {"name": "r²SCAN", "program": "The DFT code and BoltzTraP2 26.3.1", "known_error": "In our tests on 28 metals, its plasma frequencies missed the measured ones by 13% in the median and were mostly too high, most of all in the magnets Fe and FeSn, at 1.7 and 2.6 times the measured."}, "notes": ["BoltzTraP2 interpolated the bands from 429 irreducible k-points. The sums over the Fermi surface are at 300 K, without spin–orbit coupling. The plasma frequency is Drude's, unscreened. All electrons are taken to have one mean free path λ, which isn't calculated. Correlations that make electrons heavier are left out."], "values": {"plasma_frequency_eV": 3.16, "rms_fermi_velocity_1e5_m_per_s": 4.03, "resistivity_times_mean_free_path_1e-16_ohm_m2": 21.3, "lowest_plasma_frequency_eV": 2.59, "highest_plasma_frequency_eV": 3.53, "resistivity_times_mean_free_path_along_best_axis_1e-16_ohm_m2": 17.1, "resistivity_times_mean_free_path_along_worst_axis_1e-16_ohm_m2": 30.5}, "structure": {"cell": {"a": 13.601, "b": 3.136, "c": 6.344, "beta": 104.69}, "sites": [["Sc", "2a", 0, 0, 0], ["Ta", "2c", 0, 0, 0.5], ["Ta", "4i", 0.3316, 0, 0.675], ["Ta", "4i", 0.338, 0, 0.1552], ["C", "4i", 0.17, 0, 0.0886], ["C", "4i", 0.4949, 0, 0.7381]], "relaxed_in": "r²SCAN", "starting_structure": "a calculated one from the Alexandria database"}, "ground_state": {"method": "r²SCAN", "program": "dft", "energy_above_hull_meV_per_atom": 103, "magnetic_order": "none"}, "notes_on_the_results": {"notes": ["The plasma frequency is 3.53 eV along b, 3.30 at 7° from c and 2.59 at 7° from the normal to the bc plane, with a root mean square of 3.16. On their own k-mesh, these sums have 0.31 states per eV and atom at the Fermi level.", "The resistivity times λ is 17.1 × 10⁻¹⁶ Ω m² along b, 20.2 at 14° from c and 30.5 at 14° from the normal to the bc plane, with a harmonic mean of 21.3."]}, "run_times": {"this_property": ["r²SCAN single point with band energies, 3 runs (10 atoms, 405 k-points): from 11 s (bands at 429 k-points) to 25 s (bands at 320 k-points) on 16 vCPUs, summing to 49 s.", "BoltzTraP2, band interpolation and Boltzmann transport, 2 runs (10 atoms, 4 bands): 3 s (429 irreducible k-points) and 4 s (168 irreducible k-points) on 4 vCPUs (AMD EPYC).", "Together these used 14 vCPU-minutes."]}}